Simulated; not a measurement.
{"defect": "a vacancy of Ge", "place": "4.5 Å into the Si₀.₇₅Ge₀.₂₅ from interface 4, the lower (001) face of Si₀.₇₅Ge₀.₂₅ under SiO₂", "stack": "HfO₂/SiO₂ on Si₀.₇₅Ge₀.₂₅(001)", "series": ["the Ge vacancy in a stack of HfO₂/SiO₂ on Si₀.₇₅Ge₀.₂₅(001), by its depth at interface 4, the lower (001) face of Si₀.₇₅Ge₀.₂₅ under SiO₂"], "model": "The clean cell has 289 atoms and is 10.9 × 10.9 Å in the plane. It repeats 16 Å of Si₀.₇₅Ge₀.₂₅, 6 Å of amorphous SiO₂, 10 Å of amorphous HfO₂ and 6 Å of amorphous SiO₂, with no vacuum. The cell is a periodic stack of 16 Å of Si₀.₇₅Ge₀.₂₅(001), at Si's r²SCAN lattice in the plane, and 10 Å of amorphous HfO₂, of about 9.5 g/cm³, with 6 Å of amorphous SiO₂ between them on each side. The alloy is ordered, and its outermost plane on each face is all Si. The channel's two faces have 24 Si–O and 4 Si–H bonds, and 2 Si–Si between their own atoms. The film has just enough oxygen to close every shell. The learned potentials NEP89 and PET-MAD melted the film and cooled it over about 160 ps, with restraints that kept the faces' chosen bonds, the layers and a small dipole, and kept it from crystallising. It was chosen from several such quenches for a clean gap and a weak field in the channel, in r²SCAN, as HfO₂/SiO₂ on Si(001), whose elements were then changed. r²SCAN made and undid 12 defects in it, to let it settle, and relaxed its atoms and its period. A real interface has many local structures, and this is only one model.", "method": "Plane-wave PAW DFT in our DFT code, with waves that fade out about a cutoff of 510 eV and end at 561, the one k-point (¼, ¼, ¼) and 0.01 eV of Gaussian smearing. The meta-GGA r²SCAN and the screened hybrid HSE06 each relaxed all the atoms, at a fixed lattice. The learned potential PET-MAD, which knows no charge, relaxed 70 starts near this site and proposed 20 forms. Rough neutral single points, and then the relaxed states' orbitals, suggested which charges could be stable with the Fermi level between about -0.2 and 1.2 eV on HSE06's scale below. No charge past ±4 was tried, nor past ±2 in a cell that differs from the clean one only by an O atom or an added H. r²SCAN relaxed the likeliest forms, and some that were built by rule, with the charge +2, +1, 0, −1, −2, −3 or −4. In each charge that it held, it also relaxed any new form among the lowest two that another learned potential found from those forms and 32 or more distortions. That search had two rounds, whose starts and forms are counted together, repeats included. The second had more and other distortions, and handed up to twice as many forms to r²SCAN. HSE06 relaxed the lowest of them and further starts, with the charge +2, +1, 0, −1, −2 or −3. Each charge's lowest state was then solved again, in every functional, with a free spin and a search for lower electronic states. A charge counts only if it stays at the defect. Its periodic images are removed by this study's own solution of Komsa and Pasquarello's model, with a Gaussian charge and a fitted dipole between layers of calculated permittivity, lined up at the far atoms. As a check, HSE06 relaxed each state again in a cell of twice the area, without that search. A layer's band edges are calculated apart, in the same functional on a k-mesh, and lined up by the potential at its inner atoms. They are the bulk material's, and lack a thin layer's confinement, though a monolayer's are those of the lone sheet. A crystal's have r²SCAN's shift from spin–orbit coupling, which nothing else has, and a glass's lie in the tails of its bands. No energy has vibrations or temperature.", "known_errors": "Against 10 measured levels of dangling bonds at Si and SiC under SiO₂, HSE06 was 0.58 eV off on average (28% of the gap). That failed our check, as it did no better between like cases than predicting no change. On Si its +1/0 levels were on average 0.31 eV too low (28%), and its 0/−1 levels 0.13 eV too high (12%). On SiC those of a C adatom over a second-layer C, which may not be the measured centre, were 2.01 eV too high (62%). Against 46 measured levels of main-group defects in bulk crystals, placed in the middle of such stacks' channels, HSE06 gave a value for 43, and was 0.13 eV off on average (7% of the gap). That missed our marks, but beat predicting no change between like cases. Against 24 measured levels of transition metals placed likewise, HSE06 was 0.18 eV off on average (13% of the gap). That passed our check. Against 9 measured levels in insulators, which are less surely assigned, HSE06 gave a value for 7, and was 0.54 eV off on average (8% of the insulator's calculated gap), mostly too low. That missed our marks, but beat predicting no change between like cases. Against 36 measured valence offsets at insulators, HSE06 was 0.73 eV off on average (36% of their size), mostly too low. That missed our marks, but beat predicting no change between like cases. HSE06's isotropic hyperfine couplings were a median of 22% from 9 measured ones. That missed our marks, but beat predicting no change between like cases. This stack's HSE06 barrier for holes from amorphous HfO₂ into amorphous SiO₂, as a mean over its interfaces, is 0.54 eV (53%) under the median of 2 laboratories' measurements. A 4×4 k-mesh moved r²SCAN's formation energies of seven defects by up to 0.03 eV (about 1%) in a stack on Si that is 12 Å wide, and a Si vacancy's by 0.18 eV (about 5%) in one of 11 Å. The search for forms had one round unless the method says two, and it can miss a lower one, above all in a glass. After one round, a harder search put some charge over 0.1 eV lower in r²SCAN in 18 of 70 random defects, by 0.55 eV on average (19% of those formation energies) and up to 1.3. After two, a third round did so in 8 of 50 others, by 0.47 eV on average (23% of those formation energies) and up to 1.0. A state with fewer than two unpaired electrons had our DFT code's light search for lower electronic states, and its standard one lowered none of 180 such states. In 139 defects, VASP's r²SCAN levels on the same structures differed by 0.02 eV on average (0.8% of the first layer's HSE06 gap).", "notes": ["In r²SCAN charge +1 lies 0.33 eV lower, by its relaxation alone, once the defect has moved to a site nearby, which isn't counted here.", "In r²SCAN charge 0 lies 0.66 eV lower, by its relaxation alone, once the defect has moved to a site nearby, which isn't counted here.", "In r²SCAN charge −1 lies 0.24 eV lower, by its relaxation alone, once the defect has moved to a site nearby, which isn't counted here.", "In r²SCAN charge −2 lies 0.73 eV lower, by its relaxation alone, once the defect has moved to a site nearby, which isn't counted here.", "A cell of twice the area moves HSE06's energy of charge +2 by +0.17 eV, +1 by +0.21 eV, −1 by +0.26 eV and −2 by +0.27 eV, so the values aren't converged to better than that.", "At a level outside the gap of Si₀.₇₅Ge₀.₂₅, one of the two charges would in time give its carrier to those bands. It stays at the defect here, since this thin cell's gap is wider or its own atoms hold it."], "conventions": "Edges, levels and orbitals count from each functional's own valence edge of Si₀.₇₅Ge₀.₂₅, where that layer comes nearest to the defect. A formation energy has the Fermi level there, and exchanges atoms with Ge. A solid element has its r²SCAN structure, a dense k-mesh, and no spin unless it's Cr, Mn, Fe, Co or Ni. Atoms keep their numbers in the clean stack. The near atoms' places count from the defect's centre, with z across the layers. Each is at its periodic image nearest that, so a bond may cross the cell's edge. An IAO charge is an atom's charge in our DFT code's intrinsic atomic orbitals. A distortion includes any shift of whole layers against each other, which so small a cell can exaggerate.", "the_site_in_the_clean_stack_in_HSE06": {"atoms": [{"atom": "Ge26", "bonds_angstrom": ["Si 2.380", "Si 2.390", "Si 2.402", "Ge 2.432"], "bond_angles_degrees": [106.1, 107.5, 109.8, 110.4, 111.3, 111.5], "iao_charge": -0.07}], "distances_between_its_neighbours_angstrom": [3.82, 3.88, 3.94, 3.94, 3.95, 4.0]}, "band_edges_eV": {"HSE06": {"Si₀.₇₅Ge₀.₂₅": {"valence": 0.0, "conduction": 0.91}, "amorphous HfO₂": {"valence": -3.49, "conduction": 2.07}, "amorphous SiO₂": {"valence": -4.06, "conduction": 3.42}}, "HISS": {"Si₀.₇₅Ge₀.₂₅": {"valence": 0.0, "conduction": 1.17}, "amorphous HfO₂": {"valence": -3.92, "conduction": 2.44}, "amorphous SiO₂": {"valence": -4.59, "conduction": 3.95}}, "TASK": {"Si₀.₇₅Ge₀.₂₅": {"valence": 0.0, "conduction": 0.84}, "amorphous HfO₂": {"valence": -3.23, "conduction": 2.08}, "amorphous SiO₂": {"valence": -3.84, "conduction": 4.65}}, "r²SCAN": {"Si₀.₇₅Ge₀.₂₅": {"valence": 0.0, "conduction": 0.57}, "amorphous HfO₂": {"valence": -2.98, "conduction": 1.47}, "amorphous SiO₂": {"valence": -3.45, "conduction": 2.91}}, "G₀W₀ from HSE06, in the bulk crystal, on HSE06's scale, with no like correction to the defect's levels": {"known_error": "G₀W₀'s edges aren't shown to be better than the hybrids'. It has no vertex terms or vibrations, its gap of Si is 1.41 eV, or 26% over the 1.12 measured at room temperature, and a start from r²SCAN made seven crystals' gaps 6 to 15% narrower.", "Si₀.₇₅Ge₀.₂₅": {"valence": -0.55, "conduction": 0.63}}}, "lowest held charges as the Fermi level rises through the gap of Si₀.₇₅Ge₀.₂₅": {"HSE06": ["+1", "0", "−1", "−2"], "HISS": ["+1", "0", "−1", "−2"], "TASK": ["0", "−1", "−2"], "r²SCAN": ["0", "−1", "−2"]}, "charge_transition_levels": [{"charges": "+2/+1", "eV": {"HSE06": -0.32, "HISS": -0.27, "TASK": -0.49}, "against Si₀.₇₅Ge₀.₂₅": {"under the valence edge": ["HSE06", "HISS", "TASK"]}, "in_HSE06": {"both_charges_can_be_the_lowest": true, "mass_weighted_distortion_angstrom_root_u": 2.6, "from the edges of Si₀.₇₅Ge₀.₂₅, eV": {"over_valence": -0.32, "under_conduction": 1.23}, "from the edges of amorphous HfO₂, eV": {"over_valence": 3.17, "under_conduction": 2.39}, "from the edges of amorphous SiO₂, eV": {"over_valence": 3.74, "under_conduction": 3.74}, "at the fixed atoms of charge +2": {"vertical_level_eV": -0.09, "relaxation_energy_eV": 0.23}, "eV in a cell of twice the area": -0.28}}, {"charges": "+1/0", "eV": {"HSE06": 0.12, "HISS": 0.4, "TASK": -0.04, "r²SCAN": -0.05}, "against Si₀.₇₅Ge₀.₂₅": {"in the gap": ["HSE06", "HISS"], "under the valence edge": ["TASK", "r²SCAN"]}, "in_HSE06": {"both_charges_can_be_the_lowest": true, "mass_weighted_distortion_angstrom_root_u": 7.6, "from the edges of Si₀.₇₅Ge₀.₂₅, eV": {"over_valence": 0.12, "under_conduction": 0.8}, "from the edges of amorphous HfO₂, eV": {"over_valence": 3.61, "under_conduction": 1.95}, "from the edges of amorphous SiO₂, eV": {"over_valence": 4.17, "under_conduction": 3.3}, "at the fixed atoms of charge +1": {"vertical_level_eV": 0.3, "relaxation_energy_eV": 0.18}, "eV in a cell of twice the area": 0.04}}, {"charges": "0/−1", "eV": {"HSE06": 0.42, "HISS": 0.63, "TASK": 0.37, "r²SCAN": 0.21}, "against Si₀.₇₅Ge₀.₂₅": {"in the gap": ["HSE06", "HISS", "TASK", "r²SCAN"]}, "in_HSE06": {"both_charges_can_be_the_lowest": true, "mass_weighted_distortion_angstrom_root_u": 2.6, "from the edges of Si₀.₇₅Ge₀.₂₅, eV": {"over_valence": 0.42, "under_conduction": 0.49}, "from the edges of amorphous HfO₂, eV": {"over_valence": 3.91, "under_conduction": 1.65}, "from the edges of amorphous SiO₂, eV": {"over_valence": 4.48, "under_conduction": 3.0}, "at the fixed atoms of charge 0": {"vertical_level_eV": 0.61, "relaxation_energy_eV": 0.19}, "at the fixed atoms of charge −1": {"vertical_level_eV": 0.23, "relaxation_energy_eV": 0.19}, "eV in a cell of twice the area": 0.55}}, {"charges": "−1/−2", "eV": {"HSE06": 0.59, "HISS": 0.91, "TASK": 0.49, "r²SCAN": 0.43}, "against Si₀.₇₅Ge₀.₂₅": {"in the gap": ["HSE06", "HISS", "TASK", "r²SCAN"]}, "in_HSE06": {"both_charges_can_be_the_lowest": true, "mass_weighted_distortion_angstrom_root_u": 9.3, "note": "The two charges differ in their bonds, so the distortion and any relaxation energy include that rebonding, which may have a barrier.", "from the edges of Si₀.₇₅Ge₀.₂₅, eV": {"over_valence": 0.59, "under_conduction": 0.32}, "from the edges of amorphous HfO₂, eV": {"over_valence": 4.08, "under_conduction": 1.48}, "from the edges of amorphous SiO₂, eV": {"over_valence": 4.64, "under_conduction": 2.83}, "at the fixed atoms of charge −2": {"vertical_level_eV": 0.32, "relaxation_energy_eV": 0.27}, "eV in a cell of twice the area": 0.6}}], "U = E(q+1) + E(q−1) − 2E(q), in eV, by q": {"+1": {"HSE06": 0.44, "HISS": 0.67, "TASK": 0.45}, "0": {"HSE06": 0.3, "HISS": 0.23, "TASK": 0.42, "r²SCAN": 0.26}, "−1": {"HSE06": 0.17, "HISS": 0.28, "TASK": 0.12, "r²SCAN": 0.22}}, "charge_states": [{"charge": "+2", "formation_energy_eV": {"HSE06": 3.95, "HISS": 4.26}, "in_HSE06": {"net_spin_moment_mu_B": 0, "atoms": [{"atom": "Si34", "bonds_angstrom": {"Si31": 2.357, "Ge44": 2.404, "Ge45": 2.479}, "bond_angles_degrees": [98.0, 99.6, 105.0], "iao_charge": 0.02, "iao_charge_in_the_clean_stack": 0.07}, {"atom": "Si18", "bonds_angstrom": {"Si29": 2.32, "Si13": 2.339, "Ge10": 2.369}, "bond_angles_degrees": [116.5, 116.6, 118.3], "iao_charge": 0.14, "iao_charge_in_the_clean_stack": 0.05}, {"atom": "Si33", "bonds_angstrom": {"Si42": 2.287, "Si25": 2.32, "Si41": 2.334}, "bond_angles_degrees": [115.6, 116.9, 118.7], "iao_charge": 0.17, "iao_charge_in_the_clean_stack": 0.02}, {"atom": "Ge17", "bonds_angstrom": {"Si27": 2.427, "Si12": 2.435, "Ge9": 2.542}, "bond_angles_degrees": [95.1, 104.8, 111.0], "iao_charge": -0.07, "iao_charge_in_the_clean_stack": -0.04}], "distances_across_the_defect_angstrom": {"Si34–Ge17": 2.9, "Si34–Si33": 3.93, "Si18–Ge17": 3.96, "Si34–Si18": 3.98, "Si33–Ge17": 4.12, "Si18–Si33": 4.6}, "largest_move_of_a_host_atom_angstrom": {"within 5 Å": 0.52, "beyond": 0.35}, "localised_orbitals": [{"eV": -0.04, "spin": "both", "filling": 0.0, "share_on_the_near_atoms": 0.58, "largest_shares": {"Si33": 0.34}}, {"eV": 0.18, "spin": "both", "filling": 0.0, "share_on_the_near_atoms": 0.63, "largest_shares": {"Si18": 0.24, "Si34": 0.09, "Ge17": 0.05}}, {"eV": 0.51, "spin": "both", "filling": 0.0, "share_on_the_near_atoms": 0.63, "largest_shares": {"Ge17": 0.16, "Si18": 0.12, "Si34": 0.11, "Ge45": 0.05}}], "included_correction_for_periodic_images_eV": -0.33, "near_atoms_angstrom": {"Si34": [0.98, 1.31, 1.11], "Ge17": [-0.99, 1.41, -1.02], "Si18": [1.59, -1.53, -1.62], "Si33": [-1.57, -1.62, 1.72], "Ge9": [-2.65, 0.02, -2.36], "Ge45": [2.46, 0.0, 2.6], "Si31": [2.63, 2.68, 0.13], "Si29": [2.69, -2.7, 0.06], "Si12": [0.2, 2.73, -2.68], "Si27": [-2.69, 2.73, 0.11], "Ge44": [-0.1, 2.72, 2.74], "Ge10": [-0.1, -2.7, -2.8], "Si42": [0.09, -2.72, 2.83], "Si25": [-2.7, -2.86, 0.12], "Si13": [2.86, 0.06, -2.78], "Si41": [-2.79, 0.01, 2.86], "O109": [0.01, 0.01, -4.19]}}, "change of HSE06's formation energy in a cell of twice the area, eV": 0.17}, {"charge": "+1", "formation_energy_eV": {"HSE06": 3.63, "HISS": 3.99, "r²SCAN": 3.6}, "in_HSE06": {"net_spin_moment_mu_B": 1, "atoms": [{"atom": "Si34", "bonds_angstrom": {"Si31": 2.358, "Ge44": 2.41, "Ge45": 2.486}, "bond_angles_degrees": [98.3, 99.2, 104.6], "iao_charge": 0.04, "iao_charge_in_the_clean_stack": 0.07}, {"atom": "Si18", "bonds_angstrom": {"Si29": 2.324, "Si13": 2.342, "Ge10": 2.374}, "bond_angles_degrees": [115.8, 116.7, 118.0], "iao_charge": 0.14, "iao_charge_in_the_clean_stack": 0.05}, {"atom": "Si33", "bonds_angstrom": {"Si42": 2.322, "Si25": 2.333, "Si41": 2.349}, "bond_angles_degrees": [108.0, 110.6, 111.3], "iao_charge": -0.05, "iao_charge_in_the_clean_stack": 0.02}, {"atom": "Ge17", "bonds_angstrom": {"Si27": 2.436, "Si12": 2.439, "Ge9": 2.551}, "bond_angles_degrees": [94.4, 104.4, 110.4], "iao_charge": -0.05, "iao_charge_in_the_clean_stack": -0.04}], "distances_across_the_defect_angstrom": {"Si34–Ge17": 2.87, "Si34–Si33": 3.63, "Si33–Ge17": 3.77, "Si18–Ge17": 3.91, "Si34–Si18": 3.93, "Si18–Si33": 4.29}, "largest_move_of_a_host_atom_angstrom": {"within 5 Å": 0.55, "beyond": 0.32}, "hirshfeld_spins": {"Si33": 0.47}, "hyperfine_couplings_MHz": [{"atom": "Si33", "isotope": "Si-29", "isotropic": -287.3, "principal_values": [-406.1, -228.0, -227.9]}, {"atom": "Si34", "isotope": "Si-29", "isotropic": -65.3, "principal_values": [-70.2, -64.4, -61.3]}, {"atom": "Ge51", "isotope": "Ge-73", "isotropic": -14.3, "principal_values": [-18.7, -12.3, -11.8]}, {"atom": "Si42", "isotope": "Si-29", "isotropic": 2.8, "principal_values": [-4.3, 5.4, 7.3]}], "localised_orbitals": [{"eV": -0.59, "spin": "up", "filling": 1.0, "share_on_the_near_atoms": 0.51, "largest_shares": {"Si33": 0.25, "Ge51": 0.04}}, {"eV": 0.32, "spin": "down", "filling": 0.0, "share_on_the_near_atoms": 0.63, "largest_shares": {"Si18": 0.25, "Si34": 0.1, "Ge9": 0.04, "Ge17": 0.04}}, {"eV": 0.32, "spin": "up", "filling": 0.0, "share_on_the_near_atoms": 0.63, "largest_shares": {"Si18": 0.26, "Si34": 0.09, "Ge17": 0.05, "Ge9": 0.04}}, {"eV": 0.55, "spin": "down", "filling": 0.0, "share_on_the_near_atoms": 0.64, "largest_shares": {"Si33": 0.33}}], "included_correction_for_periodic_images_eV": -0.08, "near_atoms_angstrom": {"Si34": [0.99, 1.31, 1.09], "Ge17": [-0.97, 1.4, -1.0], "Si33": [-1.39, -1.4, 1.5], "Si18": [1.58, -1.51, -1.59], "Ge9": [-2.65, 0.02, -2.35], "Ge45": [2.45, -0.02, 2.6], "Si31": [2.64, 2.69, 0.13], "Si29": [2.68, -2.7, 0.08], "Si12": [0.2, 2.74, -2.67], "Si27": [-2.68, 2.73, 0.11], "Ge44": [-0.1, 2.7, 2.73], "Ge10": [-0.1, -2.69, -2.78], "Si25": [-2.68, -2.81, 0.16], "Si42": [-0.01, -2.72, 2.82], "Si41": [-2.76, -0.02, 2.81], "Si13": [2.85, 0.06, -2.77], "O109": [0.01, 0.01, -4.22]}}, "change of HSE06's formation energy in a cell of twice the area, eV": 0.21}, {"charge": "0", "formation_energy_eV": {"HSE06": 3.75, "HISS": 4.39, "r²SCAN": 3.55}, "in_HSE06": {"net_spin_moment_mu_B": 0, "atoms": [{"atom": "Si34", "bonds_angstrom": {"Ge44": 2.414, "Ge45": 2.416, "Si31": 2.532}, "bond_angles_degrees": [94.2, 94.8, 103.9], "iao_charge": 0.06, "iao_charge_in_the_clean_stack": 0.07}, {"atom": "Si18", "bonds_angstrom": {"Si13": 2.348, "Ge10": 2.399, "Si29": 2.406}, "bond_angles_degrees": [108.0, 108.5, 111.4], "iao_charge": -0.01, "iao_charge_in_the_clean_stack": 0.05}, {"atom": "Si33", "bonds_angstrom": {"Si42": 2.353, "Si41": 2.372, "Si25": 2.516}, "bond_angles_degrees": [98.3, 99.4, 108.8], "iao_charge": -0.01, "iao_charge_in_the_clean_stack": 0.02}, {"atom": "Ge17", "bonds_angstrom": {"Si12": 2.4, "Si27": 2.444, "Ge9": 2.447}, "bond_angles_degrees": [98.5, 109.3, 111.7], "iao_charge": -0.11, "iao_charge_in_the_clean_stack": -0.04}], "distances_across_the_defect_angstrom": {"Si34–Si33": 2.77, "Si34–Ge17": 3.35, "Si18–Ge17": 3.51, "Si34–Si18": 3.58, "Si33–Ge17": 3.69, "Si18–Si33": 3.77}, "largest_move_of_a_host_atom_angstrom": {"within 5 Å": 0.62, "beyond": 0.16}, "localised_orbitals": [{"eV": -0.37, "spin": "both", "filling": 1.0, "share_on_the_near_atoms": 0.49, "largest_shares": {"Ge17": 0.11, "Si33": 0.07, "Si18": 0.06, "Si34": 0.04}}, {"eV": 0.6, "spin": "both", "filling": 0.0, "share_on_the_near_atoms": 0.61, "largest_shares": {"Si34": 0.17, "Si33": 0.14, "Si31": 0.08, "Si25": 0.06}}, {"eV": 0.83, "spin": "both", "filling": 0.0, "share_on_the_near_atoms": 0.66, "largest_shares": {"Si18": 0.22, "Ge17": 0.17, "Si27": 0.06, "Si29": 0.05}}], "included_correction_for_periodic_images_eV": 0.0, "near_atoms_angstrom": {"Si34": [0.87, 0.94, 1.38], "Si33": [-1.03, -1.06, 1.52], "Ge17": [-1.12, 1.32, -1.3], "Si18": [1.29, -1.22, -1.44], "Si31": [2.49, 2.5, 0.21], "Si25": [-2.49, -2.6, 0.18], "Si29": [2.6, -2.61, 0.03], "Si27": [-2.63, 2.66, 0.08], "Ge9": [-2.79, 0.04, -2.54], "Ge45": [2.58, -0.07, 2.76], "Ge44": [-0.08, 2.65, 2.78], "Ge10": [-0.08, -2.66, -2.79], "Si12": [0.14, 2.77, -2.74], "Si42": [0.05, -2.68, 2.84], "Si13": [2.77, 0.04, -2.77], "Si41": [-2.7, 0.01, 2.83], "O109": [-0.06, 0.02, -4.28]}}, "change of HSE06's formation energy in a cell of twice the area, eV": 0.13, "higher_forms_without_the_electronic_search": {"HSE06": [{"eV_higher": 0.01, "net_spin_moment_mu_B": 2}], "r²SCAN": [{"eV_higher": 0.02, "net_spin_moment_mu_B": 2}, {"eV_higher": 0.11, "net_spin_moment_mu_B": 0}]}}, {"charge": "−1", "formation_energy_eV": {"HSE06": 4.17, "HISS": 5.02, "r²SCAN": 3.76}, "in_HSE06": {"net_spin_moment_mu_B": 1, "atoms": [{"atom": "Si34", "bonds_angstrom": {"Ge44": 2.403, "Ge45": 2.405, "Si31": 2.436}, "bond_angles_degrees": [96.3, 96.8, 102.5], "iao_charge": -0.05, "iao_charge_in_the_clean_stack": 0.07}, {"atom": "Si18", "bonds_angstrom": {"Si13": 2.367, "Ge10": 2.41, "Si29": 2.441}, "bond_angles_degrees": [105.0, 105.7, 110.2], "iao_charge": 0.03, "iao_charge_in_the_clean_stack": 0.05}, {"atom": "Si33", "bonds_angstrom": {"Si42": 2.355, "Si41": 2.375, "Si25": 2.444}, "bond_angles_degrees": [98.9, 100.1, 105.2], "iao_charge": -0.13, "iao_charge_in_the_clean_stack": 0.02}, {"atom": "Ge17", "bonds_angstrom": {"Si12": 2.421, "Ge9": 2.457, "Si27": 2.475}, "bond_angles_degrees": [96.8, 105.8, 110.4], "iao_charge": -0.07, "iao_charge_in_the_clean_stack": -0.04}], "distances_across_the_defect_angstrom": {"Si34–Si33": 3.0, "Si18–Ge17": 3.27, "Si34–Ge17": 3.31, "Si34–Si18": 3.51, "Si33–Ge17": 3.55, "Si18–Si33": 3.62}, "largest_move_of_a_host_atom_angstrom": {"within 5 Å": 0.48, "beyond": 0.11}, "hirshfeld_spins": {"Si34": 0.23, "Si33": 0.19, "Si31": 0.08, "Si25": 0.06}, "hyperfine_couplings_MHz": [{"atom": "Si34", "isotope": "Si-29", "isotropic": -558.3, "principal_values": [-600.1, -540.8, -533.9]}, {"atom": "Si33", "isotope": "Si-29", "isotropic": -385.2, "principal_values": [-420.5, -370.4, -364.7]}, {"atom": "Si31", "isotope": "Si-29", "isotropic": -108.8, "principal_values": [-122.0, -104.5, -100.0]}, {"atom": "Si25", "isotope": "Si-29", "isotropic": -84.4, "principal_values": [-94.8, -81.0, -77.3]}], "localised_orbitals": [{"eV": -0.1, "spin": "up", "filling": 1.0, "share_on_the_near_atoms": 0.61, "largest_shares": {"Si33": 0.12, "Ge17": 0.09, "Si18": 0.08, "Si34": 0.06}}, {"eV": 0.04, "spin": "down", "filling": 1.0, "share_on_the_near_atoms": 0.63, "largest_shares": {"Si33": 0.13, "Ge17": 0.09, "Si34": 0.08, "Si18": 0.07}}, {"eV": 0.25, "spin": "up", "filling": 1.0, "share_on_the_near_atoms": 0.63, "largest_shares": {"Si34": 0.2, "Si33": 0.15, "Si31": 0.07, "Si25": 0.06}}, {"eV": 0.99, "spin": "down", "filling": 0.0, "share_on_the_near_atoms": 0.62, "largest_shares": {"Si34": 0.17, "Si33": 0.15, "Si31": 0.07, "Si25": 0.06}}, {"eV": 1.1, "spin": "up", "filling": 0.0, "share_on_the_near_atoms": 0.67, "largest_shares": {"Si18": 0.22, "Ge17": 0.16, "Si27": 0.07, "Si29": 0.05}}, {"eV": 1.12, "spin": "down", "filling": 0.0, "share_on_the_near_atoms": 0.67, "largest_shares": {"Si18": 0.21, "Ge17": 0.16, "Si27": 0.07, "Si29": 0.05}}], "included_correction_for_periodic_images_eV": -0.08, "near_atoms_angstrom": {"Si34": [0.99, 1.05, 1.31], "Ge17": [-1.07, 1.21, -1.28], "Si33": [-1.09, -1.11, 1.41], "Si18": [1.18, -1.16, -1.41], "Si29": [2.55, -2.57, 0.03], "Si31": [2.56, 2.57, 0.24], "Si27": [-2.59, 2.61, 0.08], "Si25": [-2.55, -2.66, 0.2], "Ge45": [2.59, -0.02, 2.75], "Ge9": [-2.81, 0.03, -2.55], "Ge44": [-0.02, 2.67, 2.78], "Ge10": [-0.1, -2.67, -2.78], "Si12": [0.13, 2.74, -2.71], "Si13": [2.73, 0.04, -2.74], "Si42": [0.0, -2.66, 2.8], "Si41": [-2.69, -0.04, 2.8], "O109": [-0.07, 0.01, -4.31]}}, "change of HSE06's formation energy in a cell of twice the area, eV": 0.26, "higher_forms_without_the_electronic_search": {"r²SCAN": [{"eV_higher": 0.05, "net_spin_moment_mu_B": 1, "new_bonds_angstrom": {"Ge17–Si34": 2.7}, "broken_bonds_angstrom": {"Si31–Si34": 2.68, "Si34–Ge44": 2.74}}]}}, {"charge": "−2", "formation_energy_eV": {"HSE06": 4.76, "HISS": 5.93, "r²SCAN": 4.19}, "in_HSE06": {"net_spin_moment_mu_B": 0, "atoms": [{"atom": "Si34", "bonds_angstrom": {"Si31": 2.343, "Ge45": 2.386, "Ge44": 2.451, "Si18": 2.6}, "bond_angles_degrees": [98.0, 100.5, 104.0, 105.8, 109.1, 135.6], "iao_charge": -0.04, "iao_charge_in_the_clean_stack": 0.07}, {"atom": "Si18", "bonds_angstrom": {"Si29": 2.581, "Si34": 2.6, "Ge10": 2.655}, "bond_angles_degrees": [88.0, 97.0, 174.7], "iao_charge": 0.14, "iao_charge_in_the_clean_stack": 0.05}, {"atom": "Si33", "bonds_angstrom": {"Si42": 2.359, "Si25": 2.364, "Si41": 2.43}, "bond_angles_degrees": [100.0, 101.8, 105.0], "iao_charge": -0.11, "iao_charge_in_the_clean_stack": 0.02}, {"atom": "Ge17", "bonds_angstrom": {"Si12": 2.439, "Si27": 2.452, "Ge9": 2.461}, "bond_angles_degrees": [96.8, 104.6, 112.3], "iao_charge": -0.15, "iao_charge_in_the_clean_stack": -0.04}, {"atom": "Si13", "bonds_angstrom": {"Si21": 2.361, "Si2": 2.392, "Si5": 2.395}, "bond_angles_degrees": [90.8, 108.7, 117.3], "iao_charge": -0.25, "iao_charge_in_the_clean_stack": -0.14}], "distances_across_the_defect_angstrom": {"Si34–Si18": 2.6, "Si18–Si33": 2.66, "Si18–Ge17": 2.79, "Si34–Si33": 3.42, "Si34–Ge17": 3.5, "Si33–Ge17": 3.63}, "new_bonds_angstrom": {"Si18–Si34": 2.6}, "broken_bonds_angstrom": {"Si13–Si18": 2.71}, "largest_move_of_a_host_atom_angstrom": {"within 5 Å": 1.19, "beyond": 0.33}, "localised_orbitals": [{"eV": 0.18, "spin": "both", "filling": 1.0, "share_on_the_near_atoms": 0.61, "largest_shares": {"Si13": 0.12, "Ge10": 0.11, "Si34": 0.1, "Si33": 0.09}}, {"eV": 0.37, "spin": "both", "filling": 1.0, "share_on_the_near_atoms": 0.57, "largest_shares": {"Ge17": 0.11, "Si29": 0.07, "Si13": 0.06, "Si18": 0.05}}, {"eV": 1.62, "spin": "both", "filling": 0.0, "share_on_the_near_atoms": 0.49, "largest_shares": {"Si18": 0.1, "Si34": 0.06, "Si29": 0.05, "Ge17": 0.05}}], "included_correction_for_periodic_images_eV": -0.31, "near_atoms_angstrom": {"Si18": [0.7, -0.73, -0.64], "Si34": [1.29, 1.07, 1.15], "Si33": [-1.11, -1.36, 1.2], "Ge17": [-1.15, 1.23, -1.34], "Si29": [2.44, -2.49, 0.09], "Ge10": [-0.12, -2.44, -2.49], "Si13": [2.5, 0.01, -2.52], "Ge44": [0.03, 2.56, 2.63], "Si41": [-2.6, -0.1, 2.64], "Si27": [-2.64, 2.64, 0.0], "Si31": [2.7, 2.68, 0.19], "Ge45": [2.69, -0.04, 2.74], "Si25": [-2.67, -2.79, 0.15], "Si42": [0.02, -2.74, 2.76], "Ge9": [-2.91, 0.06, -2.6], "Si12": [0.09, 2.8, -2.73], "O109": [-0.14, 0.04, -4.33], "Si21": [3.95, 1.35, -1.23], "Si2": [1.07, 1.13, -4.08], "Si5": [4.36, -0.91, -3.71]}}, "change of HSE06's formation energy in a cell of twice the area, eV": 0.27, "higher_forms_without_the_electronic_search": {"HSE06": [{"eV_higher": 0.1, "net_spin_moment_mu_B": 0, "new_bonds_angstrom": {"Ge17–Si34": 2.66, "Si18–Si34": 2.57}, "broken_bonds_angstrom": {"Si31–Si34": 2.67}}], "r²SCAN": [{"eV_higher": 0.11, "net_spin_moment_mu_B": 0, "new_bonds_angstrom": {"Ge17–Si34": 2.69, "Si18–Si34": 2.6}, "broken_bonds_angstrom": {"Si31–Si34": 2.67}}]}}], "charges_tried_and_not_held": {"HSE06": {"−3": "the charge or a change of bonds went elsewhere in the stack"}, "r²SCAN": {"+2": "a hole lay in the stack's own filled states, wholly or in part", "−3": "the charge or a change of bonds went elsewhere in the stack", "−4": "the charge or a change of bonds went elsewhere in the stack"}}, "agreement_of_the_functionals": {"formation_energies_of_one_sign": "5 of 5"}, "run_times": ["r²SCAN relaxation in our DFT code, 39 runs (288 to 289 atoms): 197 to 2,615 s each on 16 vCPUs (AMD EPYC, AMD EPYC 9755, Intel Xeon, Intel Xeon 6975P-C).", "search of the defect's forms with the learned potential PET-MAD, 2 runs (288 atoms): 582 to 731 s each on 16 vCPUs (AMD EPYC).", "r²SCAN single point with a search for lower states in our DFT code, 10 runs (288 to 289 atoms): 242 to 1,540 s each on 32 vCPUs (AMD EPYC, Intel Xeon).", "r²SCAN rough single points on the proposed forms in our DFT code, 3 runs (288 atoms): 229 to 298 s each on 16 vCPUs (AMD EPYC, Intel Xeon).", "r²SCAN relaxation in our DFT code, 31 runs (288 atoms): 220 to 3,301 s each on 32 vCPUs (AMD EPYC, AMD EPYC 9755, Intel Xeon).", "relaxations with a learned potential, and not DFT, 10 runs (288 atoms): 7 to 12 s each on one shared H100.", "r²SCAN single point with a search for lower states in our DFT code, 5 runs (288 atoms): 39 to 45 s each on one H100.", "r²SCAN relaxation in our DFT code, 2 runs (288 to 289 atoms): 17 to 68 s each on one H100.", "HSE06 relaxation in our DFT code, 4 runs (288 to 289 atoms): 547 to 4,371 s each on 32 vCPUs (AMD EPYC, Intel Xeon).", "HSE06 single point with a search for lower states in our DFT code (289 atoms): 87 s on one H200.", "HSE06 relaxation in our DFT code, 14 runs (288 to 578 atoms): 26 to 210 s each on one H100.", "HSE06 single point with a search for lower states in our DFT code, 11 runs (288 atoms): 70 to 375 s each on one H100.", "HISS single point with a search for lower states in our DFT code, 6 runs (288 to 289 atoms): 93 to 140 s each on one H100.", "TASK single point with a search for lower states in our DFT code, 5 runs (288 atoms): 21 to 56 s each on one H100.", "TASK single point with a search for lower states in our DFT code (289 atoms): 222 s on 32 vCPUs (AMD EPYC)."]}